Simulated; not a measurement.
{"property": "adsorption energy beyond DFT", "adsorbate": "EtSH", "adsorbate_name": "ethanethiol", "adsorbate_formula": "C2H6S", "surface": "bare monoclinic HfO₂(001)", "series": ["Adsorption of ethyl compounds, EtX, on bare monoclinic HfO₂(001), changing the head group X", "Adsorption of EtSH on bare HfO₂, changing its form and face", "Adsorption of EtSH on monoclinic HfO₂(001), changing how the surface is ended"], "definition": "The energy of the slab with one adsorbate, less those of the relaxed clean slab and the free adsorbate, so that a negative one means binding. It has no zero-point, thermal or spin–orbit term.", "slab": "The slab was cut from the bulk crystal, with 4 trilayers, of which the lowest is held. Its back is bare and relaxed. Its cell has 64 O and 32 Hf, and one adsorbate on one side, which is 0.95 per nm².", "structures": "A value beyond DFT is from single points on r²SCAN+rVV10's lattice and structures, and not at its own minimum. The structure with the adsorbate is the lowest found in which it stays whole, from poses that learned potentials proposed. Its S is bonded to 1 Hf of the surface. It donates 1 hydrogen bond.", "methods": {"RPA": "Exact exchange and the RPA's correlation on PBEsol's orbitals, with PAW, cutoffs of 570 eV for the orbitals and 200 eV for the response, and the DFT code's own corrections for that cutoff and for the mesh. It takes the whole slab, without spin, in a cell 24 Å high, with the Γ point, and the free adsorbate in a box. rSE adds renormalised single excitations.", "the functionals": "Plane-wave PAW DFT, with a dipole correction and Gaussian smearing of 0.01 eV, extrapolated to none. r²SCAN+rVV10 relaxed the slabs at a cutoff of 570 eV with the Γ point. rev-vdW-DF2, RPBE-D3, HSE06-D3 and ωB97M-V are self-consistent single points on those structures, at 510 eV (570 for ωB97M-V). D3 is the dftd3 library's, with zero damping for RPBE and Becke–Johnson damping for HSE06. The free adsorbate is in a box, at Γ, relaxed from a conformer that the learned potential OrbMol chose. The DFT code's cutoffs are the middle of a smooth edge, and its single points have its search for lower electronic states. The slab's runs have no spin, and that with the adsorbate was tested for a magnetic state."}, "known_errors": {"beyond DFT": "This sort of face and adsorbate is unchecked against measurements. Against 13 measured energies of small molecules on bare TiO₂, RPA+rSE erred by 0.23 eV (29%) on average, nearly all by binding too strongly, which missed our marks; RPA erred by 0.06 eV (8%) on average, which met our marks; r²SCAN+rVV10 erred by 0.14 eV (18%) in the same cases. rSE can overshoot in bonds to a metal with an empty d shell. In 76 adsorptions on covalent faces, mostly weak ones (with a median of 0.4 eV), correcting a cluster to CCSD(T) moved RPA+rSE by 0.03 eV (6%) on average, and the RPA alone lay 0.09 eV (17%) from the result. In tests of convergence alone, a finer mesh or a higher response cutoff moved the RPA by 0.01 eV (1%) on average.", "the functionals": "Against 25 measured energies of small molecules on bare MgO, TiO₂ and ZnO, r²SCAN+rVV10 passed our check. It missed them by 0.12 eV on average (20% of their mean), always binding too strongly, and changes between like cases by 0.08 eV (23%). The other methods' errors in the energies were 9% in rev-vdW-DF2, 17% in RPBE-D3, 24% in HSE06-D3 and 19% in ωB97M-V. None of those adsorbates had S, so this case counts as unchecked. In 76 adsorptions of molecules on silicon and, less often, its oxide and nitride, mostly weak ones, the mean differences from our values corrected to CCSD(T) were 8% (0.05 eV) for r²SCAN+rVV10, 10% for rev-vdW-DF2, 12% for ωB97M-V, 15% for RPBE-D3 and 17% for HSE06-D3. In 70 random cases, two searches that were at least as thorough as this one differed by over 0.05 eV in five (by up to 1.2 eV, or about 50%), and in a sixth only one of them found a minimum with the molecule whole. So a lower structure is missed in a few per cent or more. In 25 cases, 1.3 to 2 times the area moved the energy by 0.02 eV on average (1%), and 0.19 at most. In 27 cases on nine crystalline faces, a slab half as thick again moved it by 0.01 eV on average (1%) and 0.08 at most, but on rutile TiO₂(110) the thickness moved it by up to 0.3 eV (12%)."}, "notes": ["The energies here count from a higher, metastable form.", "In r²SCAN+rVV10 the search also met a lower product of a reaction, so the whole adsorbate is at best metastable."], "adsorption_energy_eV": {"RPA+rSE": -1.28, "RPA": -1.08, "r²SCAN+rVV10": -1.28, "rev-vdW-DF2": -1.11, "RPBE-D3": -1.0, "HSE06-D3": -1.34, "ωB97M-V": -1.23}, "agreement": "All the methods agree on the sign.", "parts_of_RPA+rSE_eV": {"without_correlation": 0.05, "RPA_correlation": -1.13, "single_excitations": -0.2}, "structure": {"about": "In Å, from the slab's nearest atom, with z along the outward normal.", "cell_ang": [[10.179, 0.0, 0.0], [0.0, 10.368, 0.0], [0.0, 0.0, 31.0]], "adsorbate": ["C -1.43 1.97 3.07", "C -0.82 3.17 2.37", "S 0.78 2.75 1.60", "H -2.36 2.27 3.56", "H -1.67 1.19 2.35", "H -0.77 1.55 3.82", "H -1.47 3.56 1.59", "H -0.58 3.97 3.07", "H 0.53 1.46 1.21"], "nearest_atoms_of_the_slab": ["O 0.00 0.00 0.00", "O -2.36 2.65 -0.31", "Hf 1.21 3.89 -0.83", "O -0.01 5.28 -0.03", "O 2.89 2.65 -0.38", "Hf -1.15 1.30 -1.14", "O 0.44 2.39 -2.01", "Hf -3.90 3.93 -0.94", "Hf 1.23 -1.27 -0.93", "O 2.48 0.00 -1.69", "O -2.63 5.21 -1.68"]}, "run_times": ["the RPA on PBEsol's orbitals, in the DFT code, 2 runs (96 to 105 atoms): 47 to 59 s each on one H200.", "the RPA on PBEsol's orbitals, for the free adsorbate, in the DFT code (9 atoms): 20 s on one H200."]}